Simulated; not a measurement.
{"formula": "Ni2Sc2O7", "space_group": "Fd-3m", "property": "point defect", "of": {"defect": "Cl on O's site", "site": ["O", "48f", 0.335, 0.125, 0.125]}, "method": {"name": "r²SCAN supercell at one k-point, searched from several starting structures in PBEsol, relaxed in VASP, given its energies by single points in our DFT code, corrected for its size, and set against HSE06's band edges", "program": "VASP 6.6.1 for the supercells' structures, with our DFT code for their energies, our DFT code for the band edges and the permittivity, and pydefect 0.10.1 for the correction", "known_error": "Twenty donors' levels were 0.15 eV from measured ones on average, but the seven deeper than 0.1 eV were 0.4 off and the worst 1.4; formation energies were 0.5 eV off for Schottky and Frenkel pairs, nearly all in halides, and a like calculation of neutral oxygen vacancies was 0.8 eV off. All those tests but the oxygen vacancies' had VASP's energies for the supercells, and not our DFT code's. The cells weren't relaxed again in our DFT code, which would usually change the energies only slightly."}, "notes": ["Only the nearest neighbours are listed, so longer bonds may be left out. The host's Ni may turn high-spin beside a defect, which wasn't sought, so lower states may have been missed."], "caution": "Some of these results are doubtful; see the notes after them.", "structure": {"origin_choice": 2, "cell": {"a": 9.449}, "sites": [["Ni", "16c", 0, 0, 0], ["Sc", "16d", 0.5, 0.5, 0.5], ["O", "8b", 0.375, 0.375, 0.375], ["O", "48f", 0.335, 0.125, 0.125]], "relaxed_in": "r²SCAN", "starting_structure": "a guess, made by putting other elements into another crystal's structure, and relaxing or resizing it with learned potentials"}, "values": {"host_band_gap_eV": 2.0, "stable_charges": [1, 0], "further_charges_may_be_stable": true, "transition_levels": [{"charges": "+1/0", "above_valence_band_eV": 1.97, "below_conduction_band_eV": 0.03, "kind": "shallow donor"}], "formation_energy_with_fermi_level_at_valence_band_top_eV": {"+1": 1.82, "0": 3.8}, "formation_energy_with_fermi_level_in_mid_gap_eV": 2.83, "growth_for_these_energies": {"chemical_potentials_from_elements_at_0_K_eV": {"Cl": -1.2, "O": -0.34}, "in_equilibrium_with": ["Cl₂ gas at 1000 K and 1 bar", "solid Sc₂O₃ from the Materials Project", "solid Ni₃O₄ (structure by analogy)"]}}, "ground_state": {"method": "r²SCAN", "program": "our DFT code", "energy_above_hull_meV_per_atom": 0, "magnetic_order": "none"}, "notes_on_the_results": {"notes": ["Charges from +1 to −1 were calculated, in a supercell of 88 atoms whose images lie 9.4 Å apart. There, at one mean-value k-point, away from Γ, VASP relaxed ten defect structures with PBEsol, and then, with r²SCAN, the best at each charge that the defect held. A relaxation stops, often at its first step in the second functional, once it is predicted to gain under 4 meV more in the first or 8 meV in the second, and that gain is counted. One that runs out of steps may have up to 50 meV left. The size correction (after Kumagai and Oba) uses a static permittivity of 22. Of two sites it is on the one that is lowest at a charge of +1, by 2.30 eV in PBEsol. Its other charges were started only there, and on another site its levels may differ.", "Aligned by the mean electrostatic potential, HSE06's valence-band top lies 0.70 eV below r²SCAN's, and its conduction-band bottom 0.39 eV above r²SCAN's, whose gap is 0.91 eV with the supercell's settings. Unless it is said below, a deep level stays put while those edges move, so its depth changes by that edge's shift.", "The formation energies and levels are from single points in our DFT code with r²SCAN, at the same k-point, on the structures that VASP relaxed: the perfect cell's and the defect's at a charge of +1. The elements' energies are our DFT code's too, as the chemical potentials are. The structures, the spins, the orbitals that decide which states count and the band masses are VASP's. So are r²SCAN's own gap and band edges above.", "The level (+1/0) is shallow: no deeper state of its electron was found by a search that began in PBEsol, and a hydrogen-like model with a calculated band mass of 1.1 free-electron masses binds it by roughly 0.032 eV.", "At a charge of +1, it has 2 Ni at 2.04 Å, 2 O at 2.48 Å and 2 Sc at 2.59 Å, where O had 2 Ni at 1.85 Å, 2 Sc at 2.29 Å and 2 O at 2.42 Å.", "By these energies the crystal can't form from O₂ at 1000 K and 1 bar (−1.10 eV for O), so the growth that needs the least of that gas is taken, whether or not it is the best.", "This method can miss carriers that trap themselves on low-spin Co in its oxides, so it may miss one on Ni here, and a shallow level may in truth be deep. At a charge of −1 the extra electrons spread widely from each of the search's usual starting structures that settled in PBEsol, whose conduction band lies too low. So three distorted starting structures were relaxed again at a k-point where that band lies 0.27 eV higher. None gave a settled structure with those electrons localised in the gap. A DX centre isn't ruled out.", "The remaining notes are on the crystal's structure and ground state.", "At its size, the gap in r²SCAN is typically 20 to 40% too narrow, by our tests, and can be under half the real one."]}, "run_times": {"this_property": ["Our DFT code, r²SCAN single point (22 atoms, 4×4×4 k-mesh): 8 s on 4 vCPUs (Intel Xeon).", "Our DFT code, HSE06 single point (22 atoms, 4×4×4 k-mesh): 49 s on 16 vCPUs (Intel Xeon).", "Our DFT code, r²SCAN single point with band energies (22 atoms, 5×5×5 k-mesh, bands at 4 k-points): 10 s on 4 vCPUs (Intel Xeon).", "Our DFT code, r²SCAN DFPT Γ-point phonons, permittivity and Born charges with their ground state (22 atoms, 5×5×5 k-mesh, further k-points of its own for the field's response): 97 s on 16 vCPUs (Intel Xeon).", "pydefect, finite-size charge corrections, 9 runs: 2 s each on 4 vCPUs, summing to 18 s.", "Our DFT code, r²SCAN single point, 2 runs (88 atoms, 1 k-point): 45 s (charged cell) and 53 s on 4 vCPUs (Intel Xeon).", "Its runs, timed or not, include those on the perfect crystal, and any on an element, but not those behind its hull of competing phases."]}}